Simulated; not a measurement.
{"formula": "CeZn2", "space_group": "Imma", "property": "orbital make-up of the electronic states", "method": {"name": "r²SCAN, with Löwdin's projections of the states", "program": "our DFT code", "known_error": "In our tests on 61 crystals, our DFT code and VASP agreed within 0.05 eV on a centre and 1 point on a share nine times in ten, but another choice of orbitals often changes a share by 10 to 60% of itself, and typically moves a centre by 0.1 eV, or by 0.3 for an early metal's d and 0.7 for a metal's p."}, "notes": ["Our DFT code projects the states on free atoms' orbitals, made orthogonal by Löwdin's method, and our own script averages over energy, so counts and shares are approximate.", "A shell's centre is the mean energy of the middle 80% of its filled states, over all its element's atoms, and its marks are the means around their 10% and 90% points. Its count includes its share of the bonds, so a formally empty shell has one too.", "In our tests against measurement (in arXiv:1505.05245 and arXiv:2007.11150), r²SCAN put the d states of Zn and Cd 1.6 to 3.2 eV too high.", "Energies are from the Fermi level, and states are counted down to −12 eV, or −17 for Ce 5d and Zn 3d. A shell may have gaps between its marks, so its centre is a mean and needn't be a level. Weight in a distant band can pull a mark far out, and the centre too.", "Densities of states are of both spins, and are converged to about 5%, except beside narrow peaks and in dips. Those at the Fermi level are averaged over about 0.1 eV, so beside a steep edge they take in its tail.", "The rest of the states lies in shells that aren't named, such as most elements' outer s, or in no orbital, as between the atoms. Most metals' empty p shells aren't projected on, so their neighbours' counts and shares take in part of that weight.", "The d shell of Ce is wide enough to take in part of the neighbours' states, so its weight in the filled states and at the Fermi level can be too high.", "These states are calculated without spin–orbit coupling, which would split Ce 4f.", "The remaining notes are on the crystal's structure and ground state.", "r²SCAN leaves the 4f electron of trivalent Ce at the Fermi level, which can make an insulator a metal. A partly filled 4f shell has several states in r²SCAN, and a calculation can end in one that is up to 0.1 eV per atom above the lowest.", "r²SCAN can give a metal moments that are too large, or that the real one lacks, and can choose the wrong order."], "caution": "The crystal's structure or ground state is in some doubt; see the notes after the results.", "values": {"filled_shells": {"Ce 5d": {"electrons_per_atom": 2.9, "centre_eV": -1.8, "lower_mark_eV": -5.4, "upper_mark_eV": -0.2}, "Ce 4f": {"electrons_per_atom": 1.2, "centre_eV": -0.29, "lower_mark_eV": -1.1, "upper_mark_eV": -0.1}, "Zn 3d": {"electrons_per_atom": 9.9, "centre_eV": -7.21, "lower_mark_eV": -7.6, "upper_mark_eV": -6.8}}, "states_at_the_fermi_level_per_eV_per_atom": 1.04, "mean_states_per_eV_per_atom_in_ranges_from_the_fermi_level": {"−1.5 to 0 eV": 0.87, "−0.3 to 0 eV": 1.62, "0 to 0.3 eV": 0.77, "0 to 1.5 eV": 1.8}, "shares_at_the_fermi_level_percent": {"Ce 5d": 42, "Ce 4f": 32, "Zn 3d": 1, "the rest": 26}, "states_at_the_fermi_level_per_eV_per_atom_of_its_element": {"Ce 5d": 1.32, "Ce 4f": 0.99, "Zn 3d": 0.013}}, "structure": {"cell": {"a": 4.617, "b": 7.463, "c": 7.379}, "sites": [["Ce", "4e", 0, 0.25, 0.0453], ["Zn", "8h", 0, 0.0633, 0.6638]], "relaxed_in": "r²SCAN", "starting_structure": "a measured one from the Crystallography Open Database"}, "ground_state": {"method": "r²SCAN", "program": "our DFT code", "energy_above_hull_meV_per_atom": 0, "magnetic_order": "antiferromagnetic", "kind_of_order_is_decided_in_this_method": false}, "notes_on_the_results": {"notes": ["Within 1.5 eV of the Fermi level the density of states, per eV and atom and averaged over about 0.1 eV, is highest (4.79) at the upper end of that range. Within 1.5 eV of the Fermi level it is lowest (0.28) at the lower end of that range.", "The remaining notes are on the crystal's structure and ground state.", "The magnetic order is undecided, since the lowest states are too close to rank with confidence.", "In its magnetic order, a distortion strains the crystal by up to 0.3%, which is averaged out in the structure that is given."]}, "run_times": {"this_property": ["Our DFT code, r²SCAN single point with density of states (12 atoms, 324 k-points, 1,792-point k-mesh for the density of states, spin-polarised): 5.5 min on 16 vCPUs (AMD EPYC)."]}}